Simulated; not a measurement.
{"step": "AlCl2* → AlCl* + Cl*", "face": "Rh(100)", "about": "Part of a network of reactions for the thermal atomic layer deposition of Rh on itself. The slab was cut from the crystal at rev-vdW-DF2's lattice (a = 3.811 Å), and is 7.6 Å thick, with its lowest 60% of atoms held. In rev-vdW-DF2 its surface energy is 14% above that of the lowest face that was tried, (111). In rev-vdW-DF2's tests of this slab with Cl, CO and an adatom, a finer k-mesh than the energies' moved an energy of adsorption by up to 0.01 eV (0.6%), a wider cell (where the site was the same) by 0.007 eV (0.4%), and more held layers by 0.02 eV (1.1%), where the percentages are of those energies' mean size.", "method": "Plane-wave PAW DFT in our DFT code. rev-vdW-DF2 made the structures and vibrations, from starts that learned potentials proposed, and r²SCAN+rVV10, optB88-vdW and RPBE are single points on those structures. optB88-vdW is close kin to rev-vdW-DF2, so their agreement shows little, and RPBE has no dispersion, so it binds large fragments too weakly. A star marks what is adsorbed. Each fragment is alone in its cell on a clean face, where a film that grows is crowded and rough. Energies are electronic, with no zero-point energy unless they say so. The slab is Rh80, with its lowest 48 atoms held, in a cell of 1.16 nm² by 25 Å, with a dipole correction. Its k-mesh is 2×2 shifted for structures and 3×3 for energies, which are extrapolated from a Gaussian smearing of 0.2 eV. Each energy had a search for lower electronic states. rev-vdW-DF2's also tested for a magnet, and the other methods have spin only where it found one. Wavenumbers are with the slab held still, so by the reduced mass the stretch of a bond to one of its atoms is too low, by up to about half where that atom is much the lighter. Reactants and products are each at their lowest found, and apart, from runs that aren't among those timed here. Atoms count as bonded within 1.22 times the sum of their covalent radii plus 0.1 Å, and hollows of different stacking aren't told apart.", "search": "The learned potential PET-MAD began 18 scans and 40 guesses with the bonds half made, and refined the lowest, which it also tried at 24 other places. Another learned potential climbed from 32 copies of the lowest tops. DFT tried 2 of the lowest paths, and a lower one may exist. Moves between sites and conformers are taken to be faster than the step. One calculator jumped between all these structures, which is the likely cause of any warning on its trajectory's energy.", "known_errors": ["Against 15 barriers of small molecules on Ru, Rh, Ir and NiAl, derived from measurements (three are those of functionals that match molecular beams, one of them RPBE), the mean absolute error was 0.41 eV (46% of the mean size) in rev-vdW-DF2, 0.50 (55%) in r²SCAN+rVV10, 0.35 (39%) in optB88-vdW and 0.16 (18%) in RPBE. On average rev-vdW-DF2 put the 7 from the gas 0.56 eV (77%) too low, the 5 splittings on the surface 0.29 eV (31%) too low and the 3 recombinations 0.28 eV (22%) too high. In rev-vdW-DF2, 29 differences between them of over 0.2 eV (0.87 on average) were 58% off, and 86% had the right sign. So rev-vdW-DF2 missed our pass mark (0.2 eV and 25%, with differences under 50% off and 85% right in sign). RPBE met it. Trends between faces are barely tested. No measured case had a halogen, a precursor or a large ligand, or was on Mo or a silicide.", "In all 26 whole reactions that were checked against tabulated enthalpies (of metal halides, carbonyls and RuO₄), all four methods put the way from the gaseous precursor to the film too far uphill, by a mean 1.6 to 1.9 eV a molecule (47% to 57% of the mean size). Their spread doesn't show this error, and how it's shared among the steps is unknown.", "A random 162 steps were searched again on PET-MAD alone, about three times as hard and from another seed. In rev-vdW-DF2 its top was over 0.1 eV lower (about 14% of a typical barrier) in 24, and that much higher in 11. Only 10 of the lower ones were converged saddles that lead to the products, and those were at most 0.5 eV lower.", "As a test of the program alone, VASP made r²SCAN+rVV10 single points on the same structures for 1099 steps of smaller fragments without spin. Its barriers differed from our DFT code's by a mean 0.004 eV (0.6% of their mean size), and by at most 0.03."], "outcome": "The top is a saddle that was converged on DFT's forces, with a negative curvature along its mode. DFT relaxations from its two sides gave the structures before and after it. Those could stop at 0.05 eV/Å, so either may be a shelf and no true minimum.", "top_above_the_reactants_eV": {"rev-vdW-DF2": 0.01, "r²SCAN+rVV10": -0.03, "optB88-vdW": 0.03, "RPBE": 0.11, "range": "0.14 eV, of values near zero (0.06 eV without RPBE)"}, "reaction_energy_eV": {"rev-vdW-DF2": -0.65, "r²SCAN+rVV10": -0.76, "optB88-vdW": -0.57, "RPBE": -0.45, "range": "0.31 eV, 51% of their mean size (0.19 eV without RPBE)", "signs": "agree"}, "rates": {"about": "By transition-state theory, at kT/h over the highest in free energy of the top and the two sides, with no tunnelling, diffusion or count of equivalent paths. Where two fragments meet, a constant is per site, and is to be multiplied by both coverages. The adsorbate's atoms vibrate harmonically on a rigid slab, with imaginary modes and those under 50 cm⁻¹ raised to that, which understates the entropy of what is loosely bound.", "°C": [200, 300, 400], "forward": {"rev-vdW-DF2_zero_point_change_to_the_top_eV": 0.0, "rev-vdW-DF2_prefactor_over_the_top_at_300_°C_per_s": "8.3e+11", "log10_rate_constant_per_s": {"rev-vdW-DF2": [11.8, 11.9, 11.9], "r²SCAN+rVV10": [12.2, 12.2, 12.1], "optB88-vdW": [11.6, 11.6, 11.7], "RPBE": [10.7, 10.9, 11.1], "range": [1.5, 1.3, 1.0], "range_without_RPBE": [0.6, 0.6, 0.4]}}, "backward": {"rev-vdW-DF2_zero_point_change_to_the_top_eV": 0.0, "rev-vdW-DF2_prefactor_over_the_top_at_300_°C_per_s": "1.8e+12", "log10_rate_constant_per_s": {"rev-vdW-DF2": [5.3, 6.5, 7.4], "r²SCAN+rVV10": [4.5, 5.8, 6.8], "optB88-vdW": [5.8, 6.9, 7.7], "RPBE": [6.3, 7.3, 8.1], "range": [1.8, 1.5, 1.3], "range_without_RPBE": [1.3, 1.1, 0.9]}}}, "in_rev-vdW-DF2": {"apart": {"AlCl2*": "Al to 4 Rh; Cl to 1 Rh", "AlCl*": "Al to 4 Rh", "Cl*": "Cl to 4 Rh"}, "along_the_path": {"before": {"eV_against_the_top_on_the_structures_mesh": 0.0, "parting_Al1–Cl2_Å": 2.35, "bonded": "Al to 4 Rh; Cl to 2 Rh"}, "top": {"eV_against_the_top_on_the_structures_mesh": 0.0, "parting_Al1–Cl2_Å": 2.38, "bonded": "Al to 4 Rh; Cl to 2 Rh"}, "after": {"eV_against_the_top_on_the_structures_mesh": -0.36, "parting_Al1–Cl2_Å": 3.23, "bonded": "Al to 4 Rh; Cl to 4 Rh"}}, "at_the_top": {"bonds_to_the_slab_Å": {"Al1–Rh(s)": [2.47, 2.47, 2.87, 2.87], "Cl2–Rh(s)": [2.5, 2.5]}, "own_bonds_Å": {"Al1–Cl2": 2.38, "Al1–Cl3": 2.11}, "bader_charge_e": 0.65, "bader_charges_e": {"Al1": 2.02, "Cl2": -0.59, "Cl3": -0.79}, "work_function_eV": {"clean": 5.37, "with_it": 5.69}, "d_band_centre_of_the_bonded_atoms_when_clean_eV": -1.69, "largest_move_of_a_slab_atom_Å": 0.11, "wavenumbers_cm-1": "17i 44 79 109 161 165 194 281 526", "structure_Å": "Al1 0.00 0.00 1.84; Cl2 2.37 0.00 2.06; Cl3 -0.62 0.00 3.86; Rh(s) -0.93 -1.36 0.00; Rh(s) -0.93 1.36 0.00; Rh(s) 1.77 -1.41 0.08; Rh(s) 1.77 1.41 0.08"}}, "run_times": ["a search for a fragment's poses with the learned potential PET-MAD (83 atoms): 562 s on 16 vCPUs (AMD EPYC).", "a search for a step's saddles with the learned potential PET-MAD (83 atoms): 674 s on 16 vCPUs (AMD EPYC).", "rev-vdW-DF2 search for a saddle and its ends in our DFT code, with the learned potential PET-MAD choosing the steps, 2 runs (83 atoms): 411 to 918 s each on 16 vCPUs (AMD EPYC, Intel Xeon).", "rev-vdW-DF2 relaxation of a slab in our DFT code (80 atoms): 67 s on 16 vCPUs (Intel Xeon).", "rev-vdW-DF2 single point on a slab in our DFT code, with a search for lower electronic states, 3 runs (80 to 83 atoms): 36 to 509 s each on 16 vCPUs (AMD EPYC).", "r²SCAN+rVV10 single point on a slab in our DFT code, with a search for lower electronic states, 2 runs (80 to 83 atoms): 157 to 382 s each on 16 vCPUs (AMD EPYC, Intel Xeon).", "optB88-vdW single point on a slab in our DFT code, with a search for lower electronic states, 2 runs (80 to 83 atoms): 129 to 153 s each on 16 vCPUs (Intel Xeon).", "RPBE single point on a slab in our DFT code, with a search for lower electronic states, 2 runs (80 to 83 atoms): 55 to 153 s each on 16 vCPUs (Intel Xeon).", "searches for saddles and their ends with a learned potential, and not DFT (83 atoms): 18 s on one shared H100.", "rev-vdW-DF2 force constants of an adsorbate by finite differences in our DFT code (83 atoms): 430 s on 16 vCPUs (AMD EPYC)."]}